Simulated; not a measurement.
{"formula": "Ca2TiO4", "space_group": "I4/mmm", "property": "Seebeck coefficient against doping and temperature", "of": {"carriers": "electrons"}, "method": {"name": "Boltzmann equation at a constant relaxation time, on r²SCAN's bands with spin–orbit coupling", "program": "The DFT code and BoltzTraP2 26.3.1", "known_error": "In our only tests with gaps over 1 eV in r²SCAN, on three oxides and TiCoSb, whose gaps reach 2.2 eV, it fell short of all 14 measured coefficients, typically by a third."}, "notes": ["BoltzTraP2 interpolated the bands from 217 k-points that symmetry leaves distinct, and misses further points near the edges by about 1 meV.", "Each mass is that of one parabolic band with as many electrons and the same conductivity or Seebeck coefficient.", "While one sign of carrier conducts, the coefficient depends on how the relaxation time changes with energy, and not on its length. The second set of values has scattering in proportion to the density of states, which in doped crystals missed measurements by more, nearly always falling short, and sometimes had the wrong sign.", "The highest power factor is sought among the dopings of 10¹⁷ to 10²¹ per cm³ that give the coefficient the carriers' own sign, and leave the Fermi level within 0.5 eV of the gap.", "Doping only moves the Fermi level in the static crystal's bands, which is crude at 10²¹ per cm³. Phonon drag and polarons are left out, and whether the crystal can be so doped or so heated isn't calculated.", "The remaining notes are on the crystal's structure and ground state.", "The gap in r²SCAN is typically 20 to 30% too narrow, by our tests."], "caution": "Some of these results are doubtful; see the notes after them.", "values": {"net_doping_per_cm3": [1e+18, 1e+19, 1e+20, 1e+21], "seebeck_coefficient_microvolt_per_K": {"300 K": [-545, -347, -151, -22], "600 K": [-606, -407, -210, -44], "900 K": [-641, -443, -245, -65]}, "seebeck_coefficient_with_scattering_by_density_of_states_microvolt_per_K": {"300 K": [-535, -337, -146, -17], "600 K": [-598, -400, -202, -35], "900 K": [-632, -433, -235, -53]}, "seebeck_coefficient_by_axis_microvolt_per_K": {"a": {"300 K": [-545, -347, -151, -22], "600 K": [-606, -407, -210, -44], "900 K": [-641, -443, -245, -65]}, "c": {"300 K": [-452, -254, -55, 11], "600 K": [-507, -308, -108, -191], "900 K": [-586, -419, -254, -624]}}, "conductivity_over_relaxation_time_1e18_per_ohm_m_s": {"300 K": [0.043, 0.43, 4.3, 36], "600 K": [0.042, 0.42, 4.1, 36], "900 K": [0.04, 0.4, 4.0, 35]}, "conductivity_over_relaxation_time_by_axis_1e18_per_ohm_m_s": {"a": {"300 K": [0.065, 0.65, 6.4, 54], "600 K": [0.062, 0.62, 6.2, 53], "900 K": [0.06, 0.6, 6.0, 52]}, "c": {"300 K": [5.1e-05, 0.00048, 0.0027, 0.0015], "600 K": [2.3e-05, 0.00022, 0.0016, 0.0024], "900 K": [1.5e-05, 0.00015, 0.0012, 0.015]}}, "fermi_level_above_the_conduction_band_bottom_eV": {"300 K": [-0.11, -0.05, 0.03, 0.31], "600 K": [-0.26, -0.14, 0.0, 0.31], "900 K": [-0.42, -0.24, -0.05, 0.3]}, "conductivity_mass_in_electron_masses": {"300 K": [0.65, 0.65, 0.66, 0.78], "600 K": [0.68, 0.68, 0.68, 0.79], "900 K": [0.7, 0.7, 0.71, 0.81]}, "seebeck_mass_in_electron_masses": {"300 K": [1.5, 1.5, 1.3, 0.72], "600 K": [1.2, 1.2, 1.1, 0.74], "900 K": [1.0, 1.0, 1.0, 0.74]}, "highest_power_factor_over_relaxation_time_1e10_W_per_m_K2_s": {"300 K": 9.8, "600 K": 19, "900 K": 27}, "doping_at_that_power_factor_per_cm3": {"300 K": 8e+19, "600 K": 2e+20, "900 K": 2e+20}, "seebeck_coefficient_at_that_power_factor_microvolt_per_K": {"300 K": -167, "600 K": -171, "900 K": -170}, "gap_of_these_bands_eV": 2.35}, "structure": {"cell": {"a": 3.817, "c": 11.887}, "sites": [["Ca", "4e", 0, 0, 0.3538], ["Ti", "2a", 0, 0, 0], ["O", "4c", 0, 0.5, 0], ["O", "4e", 0, 0, 0.1657]], "relaxed_in": "r²SCAN", "starting_structure": "a calculated one from the Materials Project"}, "ground_state": {"method": "r²SCAN", "program": "dft", "energy_above_hull_meV_per_atom": 43, "magnetic_order": "none"}, "notes_on_the_results": {"notes": ["The bands have a gap of 2.35 eV, against a gap of 2.35 eV without spin–orbit coupling.", "Within 0.3 eV of their bottom, the conduction bands have minima at Γ (one valley).", "The values without an axis are for grains of all orientations side by side. It can conduct under 5% as well along c as it does at best, so the coefficient there is of little use.", "The remaining notes are on the crystal's structure and ground state.", "The crystal lies 43 meV per atom above another structure of this formula, one built by analogy with a form of Ca₂GeO₄, in space group Pnma."]}, "run_times": {"this_property": ["r²SCAN+SOC single point with band energies, 3 runs (7 atoms, 100 k-points): from 6 s (bands at 68 k-points) to 8 s (bands at 129 k-points) on 16 vCPUs, summing to 21 s.", "BoltzTraP2, band interpolation and Boltzmann transport (7 atoms, 8 bands, 217 irreducible k-points): 7 s on 4 vCPUs (AMD EPYC).", "BoltzTraP2, band interpolation and search for valleys (7 atoms, 8 bands, 217 irreducible k-points): 5 s on 4 vCPUs (AMD EPYC).", "Together these used 6.4 vCPU-minutes."]}}